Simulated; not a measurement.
{"material": "Hf0.75Zr0.25O2 with Ga on 12.5% of the cation sites and compensating vacancies on 3.12% of the O sites, stress-free", "wanted": "its permittivity, stiffness and piezoelectric constants", "series": ["Fluorite oxides with 4 Ga on cation sites and 2 anion vacancies, in a cell of 32 formula units, stress-free: the host changes", "Hf0.75Zr0.25O2 with 4 X on cation sites and 2 anion vacancies, in a cell of 32 formula units, stress-free: the element X changes", "Hf0.75Zr0.25O2 with 2n Ga on cation sites and n anion vacancies, in a cell of 32 formula units, stress-free: the number n changes"], "method": "Plane-wave PAW DFT in our DFT code, at 0 K, in a neutral periodic cell of 32 formula units, Hf21Zr7Ga4O62, with a smooth cutoff centred at 570 eV (510 in HSE06). Structures were searched with the learned potential PET-MAD, and relaxed on the forces of r²SCAN+rVV10. The cations are in one fixed quasi-random arrangement. Vacancies and guest anions are on the lowest sites that a search of each stress-free phase found. The search for the tetragonal phase leans against forms in which Hf and Zr lose their eighth bond, so such a form can lie lower. The cell's edges are relaxed and its angles held, but for the monoclinic one. Values in r²SCAN, PBEsol, LDA and HSE06 are each relaxed again in that functional, on its own lattice. Gaps are between the last filled and the first empty level on four k-points that include Γ, after a search for lower electronic states. Optical permittivities and Born charges are by perturbation theory, on k-points that our DFT code refines. The ions' harmonic response, the stiffness and the Berry phases are by finite differences on the k-point (¼, ¼, ¼), and in HSE06 on those four points.", "definitions": "Permittivities are relative and at fixed strain, stiffnesses are at fixed field, and piezoelectric constants are the proper ones. All are those of one domain, with no part from moving walls, hopping defects or a change of phase. Axes 1, 2 and 3 are x, y and z, which lie along or near each cell's a, b and c. In the polar phase a is the long axis, and c points along the polarisation as counted from the fluorite structure. The tetragonal phase has a cell like the fluorite's, and its fourfold axis is that of its largest shift, which is usually a. d33f is along c, with the plane across it clamped. A mean is a third of the trace. The effective polar frequency is that at which one vibration with all the Born charges' strength would give the ions' part of the permittivity. The shifts are means along axis 3, for a field or a strain along it, and linearity is tested only there. Coordinations are Hoppe's effective ones.", "known_errors": ["Mean errors of r²SCAN+rVV10 against measurements at room temperature, with marks that were set beforehand: monoclinic and polar fluorites' static permittivity, 17% on 4 values (mark 25%); bulk yttria-stabilised zirconia's static permittivity, 21% on 4 values (mark 20%) and 44% on 1 change with doping, which misses; doped tetragonal and cubic films' static permittivity, 41% on 6 values (mark 25%), which misses; yttria-stabilised zirconia's optical permittivity, 9% on 1 value (mark 10%).", "For HfO2 and its alloys alone, the sizes were off by these amounts: static permittivity −31 to +145% (8 values).", "For ZrO2 and its alloys alone, the sizes were off by these amounts: static permittivity −11 to +27% (6 values); optical permittivity +9% (1 value).", "Laboratories differ by up to about half on these permittivities. Stiffnesses, piezoelectric constants, strained films and uncompensated vacancies weren't checked against measurements.", "Against denser k-meshes, in one or two doped cells, the semilocal permittivities, stiffnesses and e33 moved by 0.2% at most, and the shears' e by under 2%, but the one k-point splits tetragonal HfO2's two equal principal values by up to 6%.", "In 16 polar cells VASP, along our DFT code's patterns of shifts, differed on average by 2.9% in the ions' part of ε33, 3.7% in e33 and 0.6% in C33.", "In 3 doped hafnias, the standard deviation between two or three quasi-random arrangements was 0 to 2% in the monoclinic phase's mean static permittivity, 1 to 5% in the polar one's, 18 to 39% in the tetragonal one's and 7 to 43% in e33.", "In 5 doped zirconias, the standard deviation between two or three quasi-random arrangements was 0 to 1% in the monoclinic phase's mean static permittivity, 1 to 10% in the polar one's, 2 to 7% in the tetragonal one's and 3 to 32% in e33."], "doubts": ["Some of these results are doubtful; see the notes after them."], "phases": {"polar orthorhombic (Pca2₁)": {"mean_static_permittivity": {"r²SCAN+rVV10": 22.9, "r²SCAN": 23.5, "PBEsol": 24.3, "LDA": 23.8, "HSE06": 23.1}, "static_permittivity_11_22_33": {"r²SCAN+rVV10": [19.1, 23.7, 26.0], "r²SCAN": [19.4, 24.7, 26.5], "PBEsol": [20.3, 25.3, 27.4], "LDA": [19.7, 24.3, 27.4], "HSE06": [19.0, 24.0, 26.2]}, "mean_optical_permittivity": {"r²SCAN+rVV10": 4.66, "r²SCAN": 4.63, "PBEsol": 5.07, "LDA": 5.08, "HSE06": 4.34}, "e33_C_per_m2": {"r²SCAN+rVV10": -1.32, "r²SCAN": -1.3, "PBEsol": -1.31, "LDA": -1.43, "HSE06": -1.34}, "e31_C_per_m2": {"r²SCAN+rVV10": -1.49, "r²SCAN": -1.7, "PBEsol": -1.45, "LDA": -1.17, "HSE06": -1.77}, "e32_C_per_m2": {"r²SCAN+rVV10": -1.45, "r²SCAN": -1.4, "PBEsol": -1.43, "LDA": -1.57, "HSE06": -1.41}, "e15_C_per_m2": {"r²SCAN+rVV10": -0.16, "r²SCAN": -0.2, "PBEsol": -0.13, "LDA": -0.08, "HSE06": -0.21}, "e24_C_per_m2": {"r²SCAN+rVV10": 0.61, "r²SCAN": 0.55, "PBEsol": 0.61, "LDA": 0.74, "HSE06": 0.45}, "d33_pm_per_V": {"r²SCAN+rVV10": -2.0, "r²SCAN": -1.9, "PBEsol": -2.0, "LDA": -2.4, "HSE06": -2.1}, "d31_pm_per_V": {"r²SCAN+rVV10": -3.0, "r²SCAN": -4.4, "PBEsol": -3.0, "LDA": -1.2, "HSE06": -4.9}, "d32_pm_per_V": {"r²SCAN+rVV10": -2.2, "r²SCAN": -1.8, "PBEsol": -2.3, "LDA": -3.0, "HSE06": -1.7}, "d15_pm_per_V": {"r²SCAN+rVV10": -2.6, "r²SCAN": -3.7, "PBEsol": -2.2, "LDA": -1.2, "HSE06": -4.2}, "d24_pm_per_V": {"r²SCAN+rVV10": 8.4, "r²SCAN": 7.8, "PBEsol": 9.0, "LDA": 10.6, "HSE06": 6.2}, "d33f_pm_per_V": {"r²SCAN+rVV10": -3.48, "r²SCAN": -3.52, "PBEsol": -3.62, "LDA": -3.75, "HSE06": -3.63}, "C11_C22_C33_GPa": {"r²SCAN+rVV10": [319, 370, 374], "r²SCAN": [297, 366, 368], "PBEsol": [306, 352, 356], "LDA": [339, 371, 374], "HSE06": [288, 371, 371]}, "C23_C13_C12_GPa": {"r²SCAN+rVV10": [127, 94, 123], "r²SCAN": [125, 84, 114], "PBEsol": [122, 93, 119], "LDA": [130, 106, 135], "HSE06": [124, 78, 110]}, "C44_C55_C66_GPa": {"r²SCAN+rVV10": [73, 59, 86], "r²SCAN": [71, 52, 82], "PBEsol": [68, 55, 82], "LDA": [71, 62, 87], "HSE06": [73, 49, 82]}, "Hill_bulk_and_shear_moduli_GPa": {"r²SCAN+rVV10": [193, 88], "r²SCAN": [184, 84], "PBEsol": [186, 82], "LDA": [202, 88], "HSE06": [181, 83]}, "gap_eV": {"r²SCAN+rVV10": 4.4, "r²SCAN": 4.44, "PBEsol": 3.85, "LDA": 3.87, "HSE06": 5.56}, "lattice_constants_A": {"r²SCAN+rVV10": [5.243, 5.007, 5.051], "r²SCAN": [5.264, 5.019, 5.066], "PBEsol": [5.238, 5.007, 5.049], "LDA": [5.185, 4.968, 5.005], "HSE06": [5.261, 5.018, 5.065]}, "what_explains_them_in_r²SCAN+rVV10": {"volume_per_cation_site_A3": 33.15, "density_g_per_cm3": 8.857, "by_element": {"Ga": {"coordination": 5.1, "bond_A": 1.958, "bader_charge_e": 2.01, "mean_born_charge_e": 3.43, "shift_against_O_pm_per_MV_per_cm": 0.85, "shift_against_O_pm_per_percent_of_strain": -0.75}, "Hf": {"coordination": 6.3, "bond_A": 2.113, "bader_charge_e": 2.72, "mean_born_charge_e": 5.14, "shift_against_O_pm_per_MV_per_cm": 0.97, "shift_against_O_pm_per_percent_of_strain": -0.92}, "Zr": {"coordination": 6.6, "bond_A": 2.137, "bader_charge_e": 2.69, "mean_born_charge_e": 5.24, "shift_against_O_pm_per_MV_per_cm": 0.85, "shift_against_O_pm_per_percent_of_strain": -0.95}, "O": {"coordination": 3.2, "bond_A": 2.098, "bader_charge_e": -1.35, "mean_born_charge_e": -2.55}}, "largest_shear_stress_that_the_held_shape_leaves_GPa": 1.7, "anions'_mean_polar_shift_A": 0.194, "vacancies'_and_guest_anions'_sites": [{"what": "anion vacancy", "bonded_sites": ["Ga", "Hf", "Zr"], "nearest_dopant_A": 2.1, "nearest_vacancy_A": 2.7}, {"what": "anion vacancy", "bonded_sites": ["Ga", "Hf", "Zr"], "nearest_dopant_A": 2.2, "nearest_vacancy_A": 2.7}], "effective_polar_frequency_per_cm": 291, "ions'_part_of_the_permittivity_33": {"linear": 21.3, "between fields of ±1 MV/cm": 21.4}, "with_the_ions_clamped": {"e33_C_per_m2": 0.43, "C33_GPa": 443}, "ions'_part_of_e33_C_per_m2": {"linear": -1.75, "between strains of ±0.5%": -1.75}}}, "tetragonal (P4₂/nmc)": {"mean_static_permittivity": {"r²SCAN+rVV10": 26.9, "r²SCAN": 26.4, "PBEsol": 29.4, "LDA": 26.4, "HSE06": 25.4}, "static_permittivity's_principal_values": {"r²SCAN+rVV10": [23.9, 27.5, 29.4], "r²SCAN": [23.1, 26.3, 30.0], "PBEsol": [25.6, 29.9, 32.8], "LDA": [23.4, 26.4, 29.2], "HSE06": [21.5, 25.5, 29.4]}, "mean_optical_permittivity": {"r²SCAN+rVV10": 4.72, "r²SCAN": 4.69, "PBEsol": 5.14, "LDA": 5.14, "HSE06": 4.4}, "Hill_bulk_and_shear_moduli_GPa": {"r²SCAN+rVV10": [210, 84]}, "gap_eV": {"r²SCAN+rVV10": 4.38, "r²SCAN": 4.4, "PBEsol": 3.8, "LDA": 3.81, "HSE06": 5.55}, "lattice_constants_A": {"r²SCAN+rVV10": [5.12, 5.033, 5.077], "r²SCAN": [5.139, 5.046, 5.092], "PBEsol": [5.116, 5.032, 5.075], "LDA": [5.069, 4.991, 5.032], "HSE06": [5.136, 5.045, 5.089]}, "share_of_Hf_and_Zr_with_eight_bonds_of_those_that_vacancies_allow": {"r²SCAN+rVV10": 0.43, "r²SCAN": 0.38, "PBEsol": 0.43, "LDA": 0.52, "HSE06": 0.38}, "what_explains_them_in_r²SCAN+rVV10": {"volume_per_cation_site_A3": 32.71, "density_g_per_cm3": 8.976, "by_element": {"Ga": {"coordination": 4.4, "bond_A": 1.911, "bader_charge_e": 1.98, "mean_born_charge_e": 3.31, "shift_against_O_pm_per_MV_per_cm": 1.03}, "Hf": {"coordination": 6.6, "bond_A": 2.128, "bader_charge_e": 2.73, "mean_born_charge_e": 5.18, "shift_against_O_pm_per_MV_per_cm": 0.86}, "Zr": {"coordination": 6.7, "bond_A": 2.145, "bader_charge_e": 2.69, "mean_born_charge_e": 5.3, "shift_against_O_pm_per_MV_per_cm": 1.07}, "O": {"coordination": 3.2, "bond_A": 2.102, "bader_charge_e": -1.36, "mean_born_charge_e": -2.57}}, "largest_shear_stress_that_the_held_shape_leaves_GPa": 1.0, "anions'_mean_tetragonal_shift_along_a_b_c_A": [0.26, 0.04, 0.07], "vacancies'_and_guest_anions'_sites": [{"what": "anion vacancy", "bonded_sites": ["Ga", "Ga", "Hf", "Hf"], "nearest_dopant_A": 2.1, "nearest_vacancy_A": 3.2}, {"what": "anion vacancy", "bonded_sites": ["Ga", "Hf", "Hf", "Hf"], "nearest_dopant_A": 2.1, "nearest_vacancy_A": 3.2}], "effective_polar_frequency_per_cm": 265, "ions'_part_of_the_permittivity_33": {"linear": 22.9, "between fields of ±1 MV/cm": 23.0}}}, "monoclinic (P2₁/c)": {"mean_static_permittivity": {"r²SCAN+rVV10": 17.8, "r²SCAN": 18.3, "PBEsol": 18.6, "LDA": 17.8, "HSE06": 17.8}, "static_permittivity's_principal_values": {"r²SCAN+rVV10": [14.9, 18.3, 20.2], "r²SCAN": [15.3, 18.7, 20.8], "PBEsol": [15.8, 19.1, 20.9], "LDA": [15.3, 18.4, 19.8], "HSE06": [15.0, 18.3, 20.2]}, "mean_optical_permittivity": {"r²SCAN+rVV10": 4.51, "r²SCAN": 4.48, "PBEsol": 4.9, "LDA": 4.94, "HSE06": 4.21}, "Hill_bulk_and_shear_moduli_GPa": {"r²SCAN+rVV10": [195, 81]}, "gap_eV": {"r²SCAN+rVV10": 4.17, "r²SCAN": 4.25, "PBEsol": 3.63, "LDA": 3.64, "HSE06": 5.39}, "lattice_constants_A": {"r²SCAN+rVV10": [5.311, 5.111, 5.107], "r²SCAN": [5.331, 5.125, 5.117], "PBEsol": [5.3, 5.109, 5.118], "LDA": [5.222, 5.066, 5.087], "HSE06": [5.328, 5.129, 5.112]}, "what_explains_them_in_r²SCAN+rVV10": {"angles_deg": [90.0, 90.0, 98.9], "volume_per_cation_site_A3": 34.24, "density_g_per_cm3": 8.576, "by_element": {"Ga": {"coordination": 5.2, "bond_A": 1.97, "bader_charge_e": 2.01, "mean_born_charge_e": 3.46, "shift_against_O_pm_per_MV_per_cm": 0.64}, "Hf": {"coordination": 6.4, "bond_A": 2.109, "bader_charge_e": 2.72, "mean_born_charge_e": 5.08, "shift_against_O_pm_per_MV_per_cm": 0.55}, "Zr": {"coordination": 6.5, "bond_A": 2.132, "bader_charge_e": 2.68, "mean_born_charge_e": 5.13, "shift_against_O_pm_per_MV_per_cm": 0.58}, "O": {"coordination": 3.3, "bond_A": 2.098, "bader_charge_e": -1.35, "mean_born_charge_e": -2.52}}, "largest_shear_stress_that_the_held_shape_leaves_GPa": 1.3, "vacancies'_and_guest_anions'_sites": [{"what": "anion vacancy", "bonded_sites": ["Ga", "Hf", "Hf"], "nearest_dopant_A": 2.0, "nearest_vacancy_A": 3.9}, {"what": "anion vacancy", "bonded_sites": ["Ga", "Hf", "Hf"], "nearest_dopant_A": 2.1, "nearest_vacancy_A": 3.9}], "effective_polar_frequency_per_cm": 335, "ions'_part_of_the_permittivity_33": {"linear": 13.9, "between fields of ±1 MV/cm": 13.9}}}}, "changes": {"from": "Hf0.75Zr0.25O2, stress-free", "the polar phase's mean static permittivity": {"r²SCAN+rVV10": 1.0, "r²SCAN": 0.9, "PBEsol": 1.1, "LDA": 1.9, "HSE06": 1.4, "methods_agree_on_the_sign": "yes"}, "the polar phase's e33, in C/m²": {"r²SCAN+rVV10": 0.14, "r²SCAN": 0.02, "PBEsol": 0.08, "LDA": 0.11, "HSE06": -0.02, "methods_agree_on_the_sign": "no"}, "the polar phase's d33 with its plane clamped, in pm/V": {"r²SCAN+rVV10": 0.16, "r²SCAN": -0.24, "PBEsol": -0.01, "LDA": 0.14, "HSE06": -0.42, "methods_agree_on_the_sign": "no"}, "the tetragonal phase's mean static permittivity": {"r²SCAN+rVV10": -42.0, "r²SCAN": -69.9, "PBEsol": -43.5, "LDA": -24.2, "HSE06": -45.7, "methods_agree_on_the_sign": "yes"}, "the monoclinic phase's mean static permittivity": {"r²SCAN+rVV10": -0.1, "r²SCAN": 0.1, "PBEsol": -0.2, "LDA": -0.2, "HSE06": 0.3, "methods_agree_on_the_sign": "too close to tell"}}, "r²SCAN+rVV10_structure_of_the_polar_phase": {"cell_A": [[10.485, 0.0, 0.0], [0.0, 10.014, 0.0], [0.0, 0.0, 10.102]], "fractional_positions": {"Ga": "0.0005 0.9968 0.9907; 0.7881 0.4978 0.7419; 0.4677 0.5028 0.4841; 0.4970 0.2899 0.2752", "Hf": "0.9822 0.9909 0.5045; 0.0230 0.7669 0.2493; 0.9907 0.4987 0.4986; 0.0088 0.2516 0.7561; 0.7697 0.9751 0.2393; 0.7256 0.7311 0.9760; 0.7377 0.7514 0.4965; 0.7650 0.4884 0.2579; 0.7420 0.2751 0.5292; 0.4938 0.9796 0.9754; 0.5087 0.7282 0.7255; 0.5207 0.7566 0.2447; 0.4752 0.4829 0.0121; 0.5076 0.2659 0.7487; 0.2651 0.9934 0.7501; 0.2837 0.0009 0.2432; 0.2384 0.7587 0.0029; 0.2357 0.7670 0.5016; 0.2577 0.4933 0.2521; 0.2293 0.2535 0.0044; 0.2354 0.2596 0.5025", "Zr": "0.0132 0.7601 0.7572; 0.9823 0.4913 0.0037; 0.0123 0.2517 0.2564; 0.7581 0.9840 0.7602; 0.7308 0.2666 0.0086; 0.4915 0.9966 0.5005; 0.2627 0.4936 0.7511", "O": "0.8553 0.8477 0.8734; 0.8840 0.8580 0.6258; 0.8730 0.8464 0.3740; 0.9108 0.9000 0.1226; 0.9299 0.5926 0.8265; 0.8224 0.5896 0.5700; 0.9363 0.5902 0.3184; 0.8138 0.5873 0.0788; 0.8542 0.3594 0.8754; 0.9003 0.3643 0.6276; 0.8596 0.3552 0.3819; 0.8839 0.3530 0.1299; 0.9170 0.0969 0.8546; 0.8250 0.1040 0.6022; 0.9125 0.0961 0.3386; 0.6018 0.8593 0.8555; 0.6367 0.8848 0.6155; 0.6239 0.9024 0.3642; 0.6497 0.8838 0.1032; 0.6768 0.6287 0.8112; 0.5710 0.6423 0.5555; 0.6853 0.6601 0.3176; 0.5643 0.6500 0.0713; 0.5891 0.3579 0.9067; 0.6627 0.3780 0.6729; 0.6084 0.3814 0.4015; 0.6210 0.3895 0.1472; 0.6592 0.1073 0.8957; 0.5825 0.1560 0.5837; 0.7115 0.1445 0.1671; 0.3597 0.8599 0.8739; 0.3860 0.8600 0.6223; 0.3723 0.8659 0.3706; 0.4017 0.8575 0.1179; 0.4287 0.5854 0.8338; 0.3281 0.6053 0.5818; 0.4313 0.5939 0.3149; 0.3098 0.5866 0.0757; 0.3516 0.3524 0.8774; 0.3950 0.3668 0.6244; 0.3571 0.3712 0.3833; 0.3791 0.3480 0.1366; 0.4321 0.0901 0.8123; 0.3237 0.0962 0.5724; 0.4558 0.1136 0.3217; 0.3399 0.0946 0.0648; 0.1110 0.8960 0.8862; 0.1346 0.8960 0.6308; 0.1169 0.9011 0.3816; 0.1614 0.8836 0.1396; 0.1807 0.6607 0.8266; 0.0738 0.6608 0.5772; 0.1811 0.6604 0.3307; 0.0638 0.6632 0.0729; 0.1060 0.3871 0.8765; 0.1409 0.3931 0.6244; 0.1117 0.3901 0.3755; 0.1309 0.3899 0.1265; 0.1760 0.1536 0.8271; 0.0705 0.1559 0.5768; 0.1878 0.1590 0.3218; 0.0667 0.1452 0.0806"}}, "notes_on_the_results": {"doubts": ["In r²SCAN and HSE06 the polar cell lies 25 to 26% of the way from the pure phase to the tetragonal phase, so its piezoelectric constants can be far from an undistorted one's.", "In every method the tetragonal cell has distorted with the cell's own period, and only 38 to 52% of the Hf and Zr that could have eight bonds keep them. That can halve its permittivity."]}, "run_times": ["one phase's search with PET-MAD, and its r²SCAN+rVV10 relaxations in our DFT code, 6 runs (94 atoms): 847 to 4,204 s each on 8 vCPUs (AMD EPYC).", "r²SCAN+rVV10 relaxations and responses to fields and strains, for 3 phases, in our DFT code (94 atoms): 5,339 s on 16 vCPUs (Intel Xeon 6975P-C).", "the phases relaxed again in r²SCAN, in our DFT code, with steps from PET-MAD (94 atoms): 507 s on 8 vCPUs (Intel Xeon).", "r²SCAN relaxations and responses to fields and strains, for 3 phases, in our DFT code (94 atoms): 1,811 s on 16 vCPUs (Intel Xeon).", "the phases relaxed again in PBEsol, in our DFT code, with steps from PET-MAD (94 atoms): 181 s on 8 vCPUs (AMD EPYC).", "PBEsol relaxations and responses to fields and strains, for 3 phases, in our DFT code (94 atoms): 1,461 s on 16 vCPUs (Intel Xeon).", "the phases relaxed again in LDA, in our DFT code, with steps from PET-MAD (94 atoms): 330 s on 8 vCPUs (Intel Xeon).", "LDA relaxations and responses to fields and strains, for 3 phases, in our DFT code (94 atoms): 1,531 s on 16 vCPUs (AMD EPYC).", "HSE06 relaxations and responses to fields and strains, for 3 phases, in our DFT code (94 atoms): 500 s on one H100."]}